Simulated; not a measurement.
{"formula": "Pd7AgAu4", "space_group": "P-1", "property": "orbital make-up of the electronic states", "method": {"name": "r²SCAN, with Löwdin's projections of the states", "program": "our DFT code", "known_error": "In our tests on 61 crystals, our DFT code and VASP agreed within 0.05 eV on a centre and 1 point on a share nine times in ten, but another choice of orbitals often changes a share by 10 to 60% of itself, and typically moves a centre by 0.1 eV, or by 0.3 for an early metal's d and 0.7 for a metal's p."}, "notes": ["Our DFT code projects the states on free atoms' orbitals, made orthogonal by Löwdin's method, and our own script averages over energy, so counts and shares are approximate.", "A shell's centre is the mean energy of the middle 80% of its filled states, over all its element's atoms, and its marks are the means around their 10% and 90% points. Its count includes its share of the bonds, so a formally empty shell has one too.", "Energies are from the Fermi level, and states are counted down to −12 eV. A shell may have gaps between its marks, so its centre is a mean and needn't be a level. Weight in a distant band can pull a mark far out, and the centre too.", "Densities of states are of both spins, and are converged to about 5%, except beside narrow peaks and in dips. Those at the Fermi level are averaged over about 0.1 eV, so beside a steep edge they take in its tail.", "The rest of the states lies in shells that aren't named, such as most elements' outer s, or in no orbital, as between the atoms. Most metals' empty p shells aren't projected on, so their neighbours' counts and shares take in part of that weight.", "These states are calculated without spin–orbit coupling, which would split Au 5d."], "caution": "The crystal's structure or ground state is in some doubt; see the notes after the results.", "structure": {"cell": {"a": 4.907, "b": 5.627, "c": 7.462, "alpha": 100.71, "beta": 108.67, "gamma": 90.16}, "sites": [["Pd", "1a", 0, 0, 0], ["Pd", "2i", 0.1684, 0.4168, 0.6681], ["Pd", "2i", 0.3325, 0.8328, 0.3313], ["Pd", "2i", 0.4996, 0.7502, 0.0013], ["Ag", "1c", 0, 0.5, 0], ["Au", "2i", 0.169, 0.9196, 0.6694], ["Au", "2i", 0.3325, 0.3338, 0.3318]], "relaxed_in": "r²SCAN", "starting_structure": "a calculated one from the Alexandria database"}, "values": {"filled_shells": {"Pd 4d": {"electrons_per_atom": 9.4, "centre_eV": -2.03, "lower_mark_eV": -4.5, "upper_mark_eV": -0.4}, "Ag 4d": {"electrons_per_atom": 9.8, "centre_eV": -4.03, "lower_mark_eV": -5.2, "upper_mark_eV": -1.7}, "Au 5d": {"electrons_per_atom": 9.7, "centre_eV": -3.91, "lower_mark_eV": -5.5, "upper_mark_eV": -1.3}}, "states_at_the_fermi_level_per_eV_per_atom": 0.87, "mean_states_per_eV_per_atom_in_ranges_from_the_fermi_level": {"−1.5 to 0 eV": 1.79, "−0.3 to 0 eV": 1.66, "0 to 0.3 eV": 0.44, "0 to 1.5 eV": 0.3}, "shares_at_the_fermi_level_percent": {"Pd 4d": 81, "Au 5d": 10, "Ag 4d": 1, "the rest": 9}, "states_at_the_fermi_level_per_eV_per_atom_of_its_element": {"Pd 4d": 1.2, "Ag 4d": 0.11, "Au 5d": 0.25}}, "ground_state": {"method": "r²SCAN", "program": "our DFT code", "energy_above_hull_meV_per_atom": 10, "magnetic_order": "ferromagnetic", "kind_of_order_is_decided_in_this_method": false}, "notes_on_the_results": {"notes": ["Within 1.5 eV of the Fermi level the density of states, per eV and atom and averaged over about 0.1 eV, is highest (2.10) at −0.35 eV. Within 1.5 eV of the Fermi level it is lowest (0.24) at +0.60 eV.", "The remaining notes are on the crystal's structure and ground state.", "DFT often gives a metal weak moments that the real one lacks, so this one's may not be real.", "The moments vanish in a run with spin–orbit coupling, so the magnetic order that is given may exist only without it."]}, "run_times": {"this_property": ["Our DFT code, r²SCAN single point with density of states, 2 runs (12 atoms, 1,680-point k-mesh for the density of states, spin-polarised): 17 min (280 k-points) and 20 min (960 k-points) on 16 vCPUs (AMD EPYC)."]}}